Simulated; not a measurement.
{"formula": "TlZn4Sb3O12", "space_group": "R3", "property": "electric field gradients and quadrupole couplings", "method": {"name": "r²SCAN", "program": "dft", "known_error": "In our tests on 74 crystals, 83 quadrupole couplings of various elements lay typically 10% from the measured ones, and within 25% four times in five, though small ones can be far off."}, "notes": ["The gradients are for atoms at rest. Vzz is the tensor's principal value of largest size. A coupling is the size of eQVzz/h, for the isotope's tabulated quadrupole moment Q (Stone, IAEA, INDC(NDS)-0833, 2021). A site's number counts its element's sites in the structure's order.", "Spin–orbit coupling is left out, which can move the gradients at and beside Tl and Sb. In our tests it moved some heavy elements' by next to nothing, and Bi's in Bi₂Se₃ by over half.", "We haven't compared a gradient at Tl with measurement, so the known error doesn't cover it.", "The remaining notes are on the crystal's structure and ground state.", "The gap of an oxide of Zn, Cd, In or tetravalent Sn in r²SCAN is often half the real one."], "caution": "Some of these results are doubtful; see the notes after them.", "values": {"sites": {"Tl": {"Vzz_1e21_V_per_m2": 7.8, "asymmetry": 0.0}, "Zn1": {"Vzz_1e21_V_per_m2": 2.06, "asymmetry": 0.0, "isotope": "67Zn", "quadrupole_coupling_size_MHz": 6.07, "highest_NQR_line_MHz": 1.82}, "Zn2": {"Vzz_1e21_V_per_m2": -1.11, "asymmetry": 0.88, "isotope": "67Zn", "quadrupole_coupling_size_MHz": 3.27, "highest_NQR_line_MHz": 0.883}, "Sb": {"Vzz_1e21_V_per_m2": -5.02, "asymmetry": 0.76, "Vzz_axis": "towards a neighbouring O", "isotope": "121Sb", "quadrupole_coupling_size_MHz": 65.9, "highest_NQR_line_MHz": 18.1}, "O1": {"Vzz_1e21_V_per_m2": -10.2, "asymmetry": 0.31, "isotope": "17O", "quadrupole_coupling_size_MHz": 6.29, "highest_NQR_line_MHz": 1.85}, "O2": {"Vzz_1e21_V_per_m2": 9.12, "asymmetry": 0.97, "isotope": "17O", "quadrupole_coupling_size_MHz": 5.64, "highest_NQR_line_MHz": 1.5}, "O3": {"Vzz_1e21_V_per_m2": 9.08, "asymmetry": 0.88, "isotope": "17O", "quadrupole_coupling_size_MHz": 5.62, "highest_NQR_line_MHz": 1.51}, "O4": {"Vzz_1e21_V_per_m2": -9.57, "asymmetry": 0.75, "isotope": "17O", "quadrupole_coupling_size_MHz": 5.93, "highest_NQR_line_MHz": 1.63}}}, "structure": {"cell": {"a": 10.926, "c": 7.347}, "sites": [["Tl", "3a", 0, 0, -0.0004], ["Zn", "3a", 0, 0, 0.4755], ["Zn", "9b", 0.117, 0.3651, 0.8755], ["Sb", "9b", 0.016, 0.5719, 0.122], ["O", "9b", 0.0155, 0.608, 0.6243], ["O", "9b", 0.0547, 0.1819, 0.3249], ["O", "9b", 0.1246, 0.3882, 0.6092], ["O", "9b", 0.1784, 0.6937, 0.2904]], "relaxed_in": "r²SCAN", "starting_structure": "a guess, made by putting other elements into another crystal's structure, and relaxing or resizing it with learned potentials"}, "ground_state": {"method": "r²SCAN", "program": "dft", "energy_above_hull_meV_per_atom": 0, "magnetic_order": "none"}, "notes_on_the_results": {"notes": ["By Löwdin's projections, Sb's p orbital along the axis of Vzz holds 0.60 electrons, and the two across it 0.59 each on average. These counts move charge from anions to cations, so they compare only between sites with like neighbours, and to about 0.03 electron. In our tests an imbalance of under 0.2 electron followed the gradient poorly.", "Where the asymmetry is near 1, Vzz's sign and axis say little."]}, "run_times": {"this_property": ["r²SCAN single point with electric field gradients (20 atoms, 176 k-points): 17 s on 16 vCPUs (Intel Xeon).", "r²SCAN single point (20 atoms, 176 k-points): 31 s on 16 vCPUs (Intel Xeon).", "Together these used 13 vCPU-minutes."]}}